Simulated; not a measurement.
{"formula": "GeNb3S6", "space_group": "P6_3/mcm", "property": "orbital make-up of the electronic states", "method": {"name": "r²SCAN, with Löwdin's projections of the states", "program": "our DFT code", "known_error": "In our tests on 61 crystals, our DFT code and VASP agreed within 0.05 eV on a centre and 1 point on a share nine times in ten, but another choice of orbitals often changes a share by 10 to 60% of itself, and typically moves a centre by 0.1 eV, or by 0.3 for an early metal's d and 0.7 for a metal's p."}, "notes": ["Our DFT code projects the states on free atoms' orbitals, made orthogonal by Löwdin's method, and our own script averages over energy, so counts and shares are approximate.", "A shell's centre is the mean energy of the middle 80% of its filled states, over all its element's atoms, and its marks are the means around their 10% and 90% points. Its count includes its share of the bonds, so a formally empty shell has one too.", "Energies are from the Fermi level, and states are counted down to −17 eV. A shell may have gaps between its marks, so its centre is a mean and needn't be a level. Weight in a distant band can pull a mark far out, and the centre too.", "Densities of states are of both spins, and are converged to about 5%, except beside narrow peaks and in dips. Those at the Fermi level are averaged over about 0.1 eV, so beside a steep edge they take in its tail.", "The rest of the states lies in shells that aren't named, such as most elements' outer s, or in no orbital, as between the atoms. Most metals' empty p shells aren't projected on, so their neighbours' counts and shares take in part of that weight."], "structure": {"cell": {"a": 5.81, "c": 13.557}, "sites": [["Ge", "2b", 0, 0, 0], ["Nb", "2a", 0, 0, 0.25], ["Nb", "4c", "1/3", "2/3", 0.25], ["S", "12k", 0.3339, 0, 0.135]], "relaxed_in": "r²SCAN", "starting_structure": "a measured one from the Crystallography Open Database"}, "values": {"filled_shells": {"Ge 4s": {"electrons_per_atom": 1.9, "centre_eV": -6.79, "lower_mark_eV": -11.3, "upper_mark_eV": -1.4}, "Ge 4p": {"electrons_per_atom": 1.8, "centre_eV": null, "lower_mark_eV": null, "upper_mark_eV": -1.7}, "Nb 4d": {"electrons_per_atom": 4.1, "centre_eV": null, "lower_mark_eV": null, "upper_mark_eV": -0.3}, "S 3p": {"electrons_per_atom": 4.4, "centre_eV": -3.63, "lower_mark_eV": -5.8, "upper_mark_eV": -1.8}}, "states_at_the_fermi_level_per_eV_per_atom": 0.29, "mean_states_per_eV_per_atom_in_ranges_from_the_fermi_level": {"−1.5 to 0 eV": 0.43, "−0.3 to 0 eV": 0.41, "0 to 0.3 eV": 0.2, "0 to 1.5 eV": 0.069}, "shares_at_the_fermi_level_percent": {"Nb 4d": 76, "S 3p": 16, "Ge 4p": 3, "Ge 4s": 1, "the rest": 4}, "states_at_the_fermi_level_per_eV_per_atom_of_its_element": {"Ge 4s": 0.016, "Ge 4p": 0.075, "Nb 4d": 0.74, "S 3p": 0.079}}, "ground_state": {"method": "r²SCAN", "program": "our DFT code", "energy_above_hull_meV_per_atom": 0, "magnetic_order": "none"}, "notes_on_the_results": {"notes": ["Part of Ge 4p lies far down, among the s bands, which pull its lower mark down to −13.5 eV, and can pull its centre too, which comes out at −5.54 eV, so neither is given as a value.", "Part of Nb 4d lies far down, among the s bands, which pull its lower mark down to −9.1 eV, and can pull its centre too, which comes out at −2.95 eV, so neither is given as a value.", "Within 1.5 eV of the Fermi level the density of states, per eV and atom and averaged over about 0.1 eV, is highest (0.98) at −0.50 eV. It stays above half of that from −0.72 to −0.23 eV. Unaveraged, it is under 0.002, as in a gap or a very light band, from about +0.84 to +1.39 eV."]}, "run_times": {"this_property": ["Our DFT code, r²SCAN single point with density of states (20 atoms, 147 k-points, 845-point k-mesh for the density of states): 21 s on 16 vCPUs (AMD EPYC)."]}}